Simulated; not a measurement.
{"fragment": "SiF2I2", "formula": "SiF2I2", "face": "hexagonal MoSi₂(10-11)", "about": "Part of a network of reactions for the thermal atomic layer deposition of MoSi2 on itself. The slab was cut from the crystal at rev-vdW-DF2's lattice (a = 4.612, c = 6.600 Å), and is 6.8 Å thick, with its lowest 45% of atoms held and Si outermost. In rev-vdW-DF2 it had the lowest surface energy, by only 0.7%, of 24 endings of 6 low-index faces that aren't polar, each in its smallest cell, at chemical potentials midway between those of the film's equilibria with its two neighbouring solids. In rev-vdW-DF2's tests of this slab with Cl, CO and an adatom, a finer k-mesh than the energies' moved an energy of adsorption by up to 0.02 eV (1.5%), a wider cell (where the site was the same) by 0.02 eV (1.3%), and more held layers by 0.03 eV (2.0%), where the percentages are of those energies' mean size. The solid MoSi2 of a cycle's reactions is the usual form, against which this one's static energy is +0.028 eV an atom in rev-vdW-DF2. The film is taken to be this form of the crystal, though it may grow in another, or be amorphous.", "method": "Plane-wave PAW DFT. rev-vdW-DF2 made the structures and vibrations, from starts that learned potentials proposed, and r²SCAN+rVV10, optB88-vdW and RPBE are single points on those structures. optB88-vdW is close kin to rev-vdW-DF2, so their agreement shows little, and RPBE has no dispersion, so it binds large fragments too weakly. A star marks what is adsorbed. Each fragment is alone in its cell on a clean face, where a film that grows is crowded and rough. Energies are electronic, with no zero-point energy unless they say so. The slab is Mo18Si42, with its lowest 27 atoms held, in a cell of 1.07 nm² by 25 Å, with a dipole correction. Its k-mesh is 2×2 shifted for structures and 3×3 for energies, which are extrapolated from a Gaussian smearing of 0.2 eV. Each energy had a search for lower electronic states. rev-vdW-DF2's also tested for a magnet, and the other methods have spin only where it found one. Free molecules and solids were relaxed in rev-vdW-DF2 too, in cells and meshes of their own, and each method has one cutoff for them and the slab. Atoms count as bonded within 1.22 times the sum of their covalent radii plus 0.1 Å, and hollows of different stacking aren't told apart. Wavenumbers are with the slab held still, so by the reduced mass the stretch of a bond to one of its atoms is too low, by up to about half where that atom is much the lighter.", "search": "The learned potential PET-MAD relaxed 112 starts, which were made by bringing the free molecule down onto the face, so a form that lies behind a barrier isn't among them. It then tried 96 changes to the lowest. Another learned potential relaxed 144 more starts. DFT relaxed 5 of the proposed structures.", "known_errors": ["Against 9 binding energies of H, O and small molecules on Ru, Rh and Ir, derived from measurements, the mean absolute error was 0.33 eV (29% of the mean size) in rev-vdW-DF2, 0.49 (43%) in r²SCAN+rVV10, 0.33 (29%) in optB88-vdW and 0.29 (25%) in RPBE. In rev-vdW-DF2, all of them were too strong. RPBE's error is mostly that of NH₃ and two alkanes, which it binds too weakly or not at all. In rev-vdW-DF2, 7 differences between them of over 0.2 eV (0.61 on average) were 25% off, and 100% had the right sign. So rev-vdW-DF2 missed our pass mark (0.2 eV and 25%, with differences under 50% off and 85% right in sign). Trends between faces are barely tested. No measured case had a halogen, a precursor or a large ligand, or was on Mo or a compound.", "A random 75 early fragments were searched again, about three times as hard and from another seed. In rev-vdW-DF2 that found a state over 0.1 eV lower (3% of a mean formation energy) in 6 of them, by at most 0.8 eV. The larger ones among them had had about 50 to 65 starts on PET-MAD, where later ones have 112."], "adsorption_energy_eV": {"reaction": "SiF2I2(g) → SiF2I2*", "rev-vdW-DF2": -0.55, "r²SCAN+rVV10": -0.57, "optB88-vdW": -0.66, "RPBE": 0.24, "range": "0.90 eV, 178% of their mean size (0.11 eV without RPBE)", "signs": "differ, but only by RPBE's"}, "formation_energy_eV": {"reaction": "2 HF(g) + SiH4(g) + 2 HI(g) → SiF2I2* + 4 H2(g)", "rev-vdW-DF2": -4.31, "r²SCAN+rVV10": -4.55, "optB88-vdW": -4.56, "RPBE": -3.13, "range": "1.43 eV, 35% of their mean size (0.25 eV without RPBE)", "signs": "agree"}, "desorption": {"about": "Whole, by detailed balance with an ideal gas, assuming that every collision sticks with no barrier, on 15 sites a nm². It may react sooner. The adsorbate's atoms vibrate harmonically on a rigid slab, with imaginary modes and those under 50 cm⁻¹ raised to that, which understates the entropy of what is loosely bound.", "°C": [200, 300, 400], "rev-vdW-DF2_zero_point_change_on_adsorbing_eV": 0.02, "free_energy_of_adsorption_at_10_Pa_eV": {"rev-vdW-DF2": [0.77, 1.03, 1.28], "r²SCAN+rVV10": [0.75, 1.01, 1.27], "optB88-vdW": [0.66, 0.92, 1.17]}, "log10_rate_constant_per_s": {"rev-vdW-DF2": [11.8, 12.7, 13.2], "r²SCAN+rVV10": [11.7, 12.5, 13.1], "optB88-vdW": [10.7, 11.7, 12.4], "range": [1.1, 1.0, 0.8]}, "unbound_at_this_structure_or_too_weakly_bound_for_a_rate_in": ["RPBE"]}, "in_rev-vdW-DF2": {"bonded": "no bond to the slab", "bonds_to_the_slab_Å": "none, and the nearest contact is 3.60 Å", "own_bonds_Å": {"F1–Si2": 1.59, "Si2–F3": 1.59, "Si2–I4": 2.43, "Si2–I5": 2.42}, "bader_charge_e": 0.01, "bader_charges_e": {"F1": -0.84, "Si2": 2.63, "F3": -0.85, "I4": -0.46, "I5": -0.47}, "work_function_eV": {"clean": 5.07, "with_it": 5.05}, "largest_move_of_a_slab_atom_Å": 0.01, "wavenumbers_cm-1": "10 13 16 26 28 29 78 156 185 203 211 353 439 837 918", "structure_Å": "F1 0.00 0.00 5.21; Si2 0.04 -0.07 3.62; F3 -1.11 0.90 3.09; I4 2.19 0.77 2.86; I5 -0.42 -2.34 2.91"}, "run_times": ["a search for a fragment's poses with the learned potential PET-MAD (65 atoms): 568 s on 16 vCPUs (AMD EPYC).", "relaxations with a learned potential, and not DFT (65 atoms): 17 s on one shared H100.", "rev-vdW-DF2 relaxation of a slab, 6 runs (60 to 65 atoms): 35 to 402 s each on 16 vCPUs (AMD EPYC, Intel Xeon).", "rev-vdW-DF2 single point on a slab, with a search for lower electronic states, 3 runs (60 to 65 atoms): 21 to 159 s each on 16 vCPUs (AMD EPYC, Intel Xeon).", "r²SCAN+rVV10 single point on a slab, with a search for lower electronic states, 2 runs (60 to 65 atoms): 94 to 237 s each on 16 vCPUs (Intel Xeon).", "optB88-vdW single point on a slab, with a search for lower electronic states, 2 runs (60 to 65 atoms): 38 to 49 s each on 16 vCPUs (Intel Xeon).", "RPBE single point on a slab, with a search for lower electronic states, 2 runs (60 to 65 atoms): 25 to 33 s each on 16 vCPUs (Intel Xeon).", "rev-vdW-DF2 force constants of an adsorbate by finite differences in the DFT code (65 atoms): 266 s on 16 vCPUs (AMD EPYC)."]}